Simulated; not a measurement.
{"formula": "NbFeSb", "space_group": "F-43m", "property": "sound speeds, the Debye temperature, and rough estimates of the thermal conductivity", "method": {"name": "Christoffel's equation for sound, starting from the crystal as relaxed in PBE+U (U = 3.5 eV on Fe)", "program": "dft", "run_in": "PBE+U", "by_quantity": ["Debye temperature, longitudinal speed of sound, transverse speed of sound: PBE+U, from the elastic constants"], "in_general": "The elastic constants, from strained cells in the ground state's own method, give the speeds and the Debye temperature. Cahill's model gives the conductivity of a glass, and Slack's formula a rough one for the crystal, with no scattering calculated and the anharmonicity guessed from Poisson's ratio. In our test on 51 measured crystals, with r²SCAN's elastic constants, Slack's was typically off by a factor of 2.6, either way. The ground state's own program gives the stresses. Our own scripts fit the elastic constants to them, and apply the published formulas."}, "structure": {"cell": {"a": 5.947}, "sites": [["Nb", "4a", 0, 0, 0], ["Fe", "4c", 0.25, 0.25, 0.25], ["Sb", "4b", 0.5, 0.5, 0.5]], "relaxed_in": "PBE+U (U = 3.5 eV on Fe)", "starting_structure": "a calculated one from the Materials Project"}, "values": {"longitudinal_sound_speed_of_a_polycrystal_in_km/s": 5.7, "shear_sound_speed_of_a_polycrystal_in_km/s": 3.1, "Debye_mean_of_the_sound_speeds_in_km/s": 3.44, "highest_sound_speed_in_any_direction_in_km/s": 6.08, "lowest_sound_speed_in_any_direction_in_km/s": 2.81, "acoustic_impedance_of_a_polycrystal_in_MRayl": 48.7, "Debye_temperature_from_the_elastic_constants_in_K": 394, "least_lattice_thermal_conductivity_at_300_K_by_Cahill's_model_in_W/(m_K)": 0.87, "lattice_thermal_conductivity_at_300_K_by_Slack's_formula_in_W/(m_K)": 24.5}, "notes_on_the_results": {"notes": ["Sound, from the elastic constants by the DFT code's PBE+U: in a polycrystal 5.70 km/s lengthwise and 3.10 in shear, from a bulk modulus of 168 GPa, a shear modulus of 82.2 GPa and a density of 8.54 g/cm³. Its acoustic impedance is 48.7 MRayl.", "The three waves' speeds in km/s are 6.08, 2.81 and 2.81 along a. Over all directions they range from 2.81 to 6.08.", "Debye temperature: 394 K, from a mean speed of 3.44 km/s, which is over the single crystal's directions and weights the slowest waves most.", "Cahill's model gives 0.87 W/(m K) at 300 K for the conductivity that its lattice would have as a glass, which is roughly the least that it could have.", "Slack's formula gives 25 W/(m K) at 300 K, for 3 atoms in the primitive cell and a Grüneisen parameter of 1.71, which is only guessed from Poisson's ratio, 0.29. No scattering of phonons was calculated."]}, "run_times": {"this_calculation": ["PBE+U relaxation in a fixed cell for the elastic constants, 2 runs (3 atoms, 1,024 k-points, 3 steps): 14 to 15 s each on 4 vCPUs (AMD EPYC)."]}}